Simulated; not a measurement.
{"formula": "Ni2PtZn", "space_group": "I-4m2", "property": "plasma frequency and Fermi velocity", "method": {"name": "r²SCAN", "program": "The DFT code and BoltzTraP2 26.3.1", "known_error": "In our tests on 28 metals, its plasma frequencies missed the measured ones by 13% in the median and were mostly too high, most of all in the magnets Fe and FeSn, at 1.7 and 2.6 times the measured."}, "notes": ["BoltzTraP2 interpolated the bands from 330 irreducible k-points. The sums over the Fermi surface are at 300 K, without spin–orbit coupling. The plasma frequency is Drude's, unscreened. All electrons are taken to have one mean free path λ, which isn't calculated. Correlations that make electrons heavier are left out.", "These are the figures of the magnetic order that is given, and can change much with that order.", "The remaining notes are on the crystal's structure and ground state.", "r²SCAN can give a metal moments that are too large, or that the real one lacks, and can choose the wrong order."], "structure": {"cell": {"a": 3.732, "c": 7.142}, "sites": [["Ni", "2a", 0, 0, 0], ["Ni", "2c", 0, 0.5, 0.25], ["Pt", "2b", 0, 0, 0.5], ["Zn", "2d", 0, 0.5, 0.75]], "relaxed_in": "r²SCAN", "starting_structure": "a calculated one from the Alexandria database"}, "values": {"plasma_frequency_eV": 5.46, "rms_fermi_velocity_1e5_m_per_s": 4.67, "resistivity_times_mean_free_path_1e-16_ohm_m2": 10.7, "lowest_plasma_frequency_eV": 5.21, "highest_plasma_frequency_eV": 5.95, "resistivity_times_mean_free_path_along_best_axis_1e-16_ohm_m2": 10.7, "resistivity_times_mean_free_path_along_worst_axis_1e-16_ohm_m2": 10.8, "spin_polarisation_of_current_percent": 65}, "ground_state": {"method": "r²SCAN", "program": "dft", "energy_above_hull_meV_per_atom": 55, "magnetic_order": "ferromagnetic"}, "notes_on_the_results": {"notes": ["The plasma frequency is 5.21 eV in the ab plane and 5.95 along c, with a root mean square of 5.46.", "The resistivity times λ is 10.8 × 10⁻¹⁶ Ω m² in the ab plane and 10.7 along c, with a harmonic mean of 10.7.", "The mean plasma frequency is 4.96 eV for the majority spin and 2.29 eV for the minority spin, which add in squares. In these sums the two spins have 0.13 and 0.52 states per eV and atom, with root-mean-square velocities of 9.55 and 2.19 × 10⁵ m/s. With one relaxation time, the current's spin polarisation is 65%, in favour of the majority spin."]}, "run_times": {"this_property": ["r²SCAN single point with band energies, 3 runs (4 atoms, 4,500 k-points, spin-polarised): from 15 s (bands at 330 k-points) to 25 s (bands at 320 k-points) on 16 vCPUs, summing to 60 s.", "BoltzTraP2, band interpolation and Boltzmann transport, 2 runs (4 atoms, 9 bands): 18 s (330 irreducible k-points) and 22 s (153 irreducible k-points) on 4 vCPUs (AMD EPYC).", "Together these used 19 vCPU-minutes."]}}